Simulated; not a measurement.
{"formula": "YPd4Au2", "space_group": "I4/mmm", "property": "optical response and colour of a metal", "method": {"name": "r²SCAN", "program": "dft", "known_error": "In our tests on 21 metals, its reflectance near 633 nm missed the measured one by 4 percentage points in the median, but by 19 to 28 in copper, TiN and AuAl₂, and in an earlier test by 38 in VN."}, "notes": ["The spectrum is that of independent particles, without local fields or spin–orbit coupling. The free electrons' damping isn't calculated, but taken as 0.1 eV. The transitions between bands are smeared by 0.1 eV, and their lifetimes, which would smooth peaks and dips, are left out.", "A reflectance is a flat surface's at normal incidence, and the colour is that of its mirror reflection in daylight. They and ε are means over polarisations. The film is free-standing and has that mean ε, and the sunlight is AM1.5G. The sphere is far smaller than the wavelength, and a value for a range is a mean over photon energy. The dip is the lowest clear local minimum from 390 to 750 nm, and its place is only rough.", "r²SCAN puts the filled d bands of Au too high, so any transitions from them begin too low, in a true metal by some tenths of an eV.", "The lowest plasmon is taken as the first energy at which ε₁ rises through zero with an ε₂ under 2, or under 5 if that zero is sharp."], "structure": {"cell": {"a": 6.746, "c": 5.43}, "sites": [["Y", "2a", 0, 0, 0], ["Pd", "8h", 0.2985, 0.2985, 0], ["Au", "4d", 0, 0.5, 0.25]], "relaxed_in": "r²SCAN", "starting_structure": "a calculated one from the Alexandria database"}, "values": {"unscreened_plasma_energy_of_free_electrons_eV": 4.21, "least_unscreened_plasma_energy_over_polarisations_eV": 3.94, "polarisation_of_plasmon_and_onset": "along c", "lowest_plasmon_eV": null, "interband_onset_eV": null, "reflectance_percent": {"450 nm": 49, "550 nm": 54, "633 nm": 57, "650 nm": 57}, "permittivity_at_633_nm": {"ε1": -3.8, "ε2": 19}, "dip_in_reflectance": {"wavelength_nm": 460, "reflectance_percent": 49}, "interband_ε2": {"0.5 eV": 69, "0.75 eV": 56, "1 eV": 42, "1.25 eV": 29, "1.5 eV": 22, "2 eV": 18, "3 eV": 15, "5 eV": 5.3}, "plasmonic_quality_−ε1/ε2_at_633_nm": 0.2, "colour_CIELAB": {"L*": 78, "a*": 2, "b*": 4, "C*": 4}, "sunlight_absorbed_by_an_opaque_piece_percent": 39, "daylight_through_a_10_nm_film_percent": 27, "width_of_hyperbolic_range_eV": 0.0, "absorption_of_a_small_sphere_in_water_um2_per_um3": {"400 to 700 nm": 17, "700 to 1350 nm": 5.5}, "mean_interband_ε2_from_800_to_2500_nm": 42}, "ground_state": {"method": "r²SCAN", "program": "dft", "energy_above_hull_meV_per_atom": 72, "magnetic_order": "none"}, "notes_on_the_results": {"notes": ["The free electrons' plasma energy is 4.21 eV (3.9 across c and 4.7 along c). The plasmon is given for light polarised along c, where the crystal conducts best. That polarisation's ε₁ first rises through zero at 7.51 eV, but with an ε₂ of 2.6 that is too damped to count as a plasmon. With such a loss a zero counts only if its width is under a fifth of its energy, and this one's width is 5.20 eV. That polarisation has no plasmon up to 24 eV.", "For light polarised along c, the ε₂ of the transitions between bands is already over 1 at 0.3 eV, the lowest energy that is looked at, so no onset is given.", "At 633 nm, depending on the polarisation, it reflects 55% across c and 61% along c, a contrast of 6 points.", "The absorption of a small sphere of it in water has no strong, clear peak between 0.5 and 5 eV, but rises to 99 μm² per μm³ by 5 eV. The sphere's plasmon needs ε₁ near −3.5 and a small ε₂.", "From 6.52 eV to 7.09 eV, ε₁ is negative for one polarisation and positive for another, and that is the widest of several such stretches. But to count as hyperbolic it has to be larger in size than ε₂ in both, and no such range is 0.05 eV wide. Within that stretch it comes nearest at 6.66 eV, where ε is 0.19 + 3.6i across c and −0.16 + 2.9i along c."]}, "run_times": {"this_property": ["r²SCAN single point with independent-particle optics (7 atoms, 8×8×8 k-mesh, 124 bands, k·p interpolation between the k-points): 72 s on 4 vCPUs (Intel Xeon)."]}}